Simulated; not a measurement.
{"formula": "PdCrO2", "space_group": "R-3m", "property": "relaxed structure and ground state", "method": {"name": "vdW-DF-cx", "program": "VASP 6.6.1", "in_general": "The crystal is relaxed with density functional theory in VASP, a plane-wave PAW code, using vdW-DF-cx, a nonlocal van der Waals functional, with spin. DFT starts from a learned potential's guess (PET-MAD or PET-OMat) where that lies near the starting structure, and from the starting structure too where the guess goes far. A few collinear magnetic orders are tried wherever a moment survives, and the relaxation keeps the starting symmetry unless such an order lowers it. All this is at 0 K, for perfectly ordered crystals, without zero-point energy, spin–orbit coupling or a Hubbard U. VASP gives the energies, forces and stresses, and our own optimiser moves the atoms and the cell, with the stress corrected for the finite cutoff.", "caveats": ["This functional's exchange is a GGA's, which makes a magnetic insulator's gap far too narrow, or closes it. In our test rev-vdW-DF2 gave NiCl₂ 1.0 eV, where HSE06 gave 4.2.", "The ground state's runs didn't search the filling of the open d or f shell, so a state of lower energy, perhaps with a gap, may have been missed."]}, "notes": ["This functional's exchange is a GGA's, which makes a magnetic insulator's gap far too narrow, or closes it. In our test rev-vdW-DF2 gave NiCl₂ 1.0 eV, where HSE06 gave 4.2."], "structure": {"cell": {"a": 2.869, "c": 18.302}, "sites": [["Pd", "3a", 0, 0, 0], ["Cr", "3b", 0, 0, 0.5], ["O", "6c", 0, 0, 0.1097]], "relaxed_in": "vdW-DF-cx", "starting_structure": "a calculated one from the Materials Project", "before_relaxation": {"space_group": "R-3m", "cell": {"a": 2.944, "c": 18.058}, "sites": [["Pd", "3a", 0, 0, 0], ["Cr", "3b", 0, 0, 0.5], ["O", "6c", 0, 0, 0.1113]]}}, "values": {"volume_Å3_per_atom": 10.87, "density_g_per_cm3": 7.27, "formation_energy_eV_per_atom": -1.446, "band_gap_eV": 0.0, "magnetic_order": "antiferromagnetic", "net_spin_moment_μB_per_formula_unit": 0.0, "largest_atomic_spin_moment_μB": 2.15}, "notes_on_the_results": {"notes": ["Relaxed PdCrO₂: space group R-3m, 4 atoms in the primitive cell, 10.87 Å³ per atom, 7.27 g/cm³", "Neighbours: Pd has 2 O at 2.01 Å (180° apart) and 6 Pd at 2.87 Å. Cr has 6 O at 1.96 Å [CrO₆ octahedron, angles 86 to 94°]. O has 3 Cr at 1.96 Å and 1 Pd at 2.01 Å. The shortest Cr–Cr distance is 2.87 Å and Pd–Cr 3.47 Å.", "Formation energy: −1.446 eV per atom, from fcc Pd (space group Fm-3m), antiferromagnetic bcc Cr (space group Im-3m) and O₂ molecules.", "Magnetism: antiferromagnetic, with no net moment. Spins are opposed in 2/3 of the Cr–Cr pairs at 2.87 Å. The moments within atomic spheres, whose radii are about 0.4 of each atom's shortest bond and so grow with it, are Cr ±2.15 μB.", "This is the lowest state found from 13 collinear starts. On the structure relaxed from parallel spins, rougher runs with fewer k-points give the states these energies in meV per Cr, by the share of Cr–Cr pairs that are opposed: this order (2/3 at 2.93 Å, 1/3 at 5.07 Å and 2/3 at 6.24 Å), −62; 2/3 at 2.93 Å, 2/3 at 5.07 Å and 1/3 at 6.24 Å, −57; 2/3 at 2.93 Å, 2/3 at 5.07 Å and 2/3 at 6.24 Å, −51; 2/3 at 2.93 Å, 1/3 at 5.07 Å and 1/3 at 6.24 Å, −47; parallel, 0. With each relaxed and with the full k-points, this state lies 100 meV per Cr below parallel spins. The list leaves out further states, from −35 up.", "This order strains the crystal by up to 0.7% and shifts atoms by up to 0.05 Å, which is averaged out in the structure above.", "Band gap (vdW-DF-cx): none, so it is a metal. Its electrons could fill whole bands, but these overlap the next by at least 0.71 eV. The density of states at the Fermi level, averaged over about 0.1 eV, is 0.15 per eV per atom."]}, "run_times": {"this_calculation": ["VASP, vdW-DF-cx single point, 12 runs: from 22 s (4 atoms, 432 k-points, light settings) to 11 min (8 atoms, 1,568 k-points, spin-polarised) on 16 vCPUs, summing to 20 min.", "VASP, vdW-DF-cx single point, 8 runs (16 atoms, spin-polarised): from 1.9 min (108 k-points, light settings) to 24 min (784 k-points) on 32 vCPUs, summing to 44 min.", "The learned potential PET-OMat, finite-difference Hessian to precondition DFT's relaxation, 6 runs: from 8 s (4 atoms) to 11 s (16 atoms) on 4 vCPUs (Intel Xeon), summing to 55 s.", "VASP, vdW-DF-cx relaxation, 4 runs (spin-polarised): from 2.4 min (4 atoms, 400 k-points, 4 steps) to 33 min (8 atoms, 1,568 k-points, 3 steps) on 16 vCPUs, summing to 49 min.", "VASP, vdW-DF-cx relaxation, 2 runs (16 atoms, spin-polarised): 13 min (120 k-points, 5 steps) and 64 min (784 k-points, 4 steps) on 32 vCPUs (AMD EPYC).", "VASP, vdW-DF-cx single point with band energies (16 atoms, 784 k-points, bands at 218 k-points, spin-polarised): 33 min on 32 vCPUs (AMD EPYC).", "Together these used 101 vCPU-hours."]}}